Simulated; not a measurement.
{"reaction": "LaCp3(py) → LaCp3 + pyridine", "what": "Loss of py from tris(cyclopentadienyl)(pyridine)lanthanum as a neutral molecule, in the gas", "ligands": {"Cp": "cyclopentadienyl", "py": "pyridine"}, "about": "Each species is calculated as one uncharged molecule in vacuum, in its lowest form found, whatever its form in a real solid, liquid or vapour. Molecules are chosen to fill series, and some have never been made.", "series": ["Loss of L from LaCp3L as a neutral molecule, in the gas"], "method": {"program": "The DFT code, in Gaussian basis sets, with all electrons and scalar relativity (X2C).", "structures": "Shapes, conformers and spins were searched with the learned potential OrbMol-v2. The lowest few of each spin were then relaxed in PBE0-D3(BJ), which also gave the harmonic vibrations. That used x2c-TZVPPall on C and H, and the energies' basis on other atoms.", "energies": "Single points on those structures, each with a search for lower electronic states, in x2c-TZVPPall (quadruple zeta from K on) with added diffuse functions, and with no counterpoise correction. Open shells are unrestricted, and so is a singlet where that lowers it. Each species has the spin that is lowest in ωB97M-V, which is the main method. ωB97M(2) is a double hybrid.", "thermal_terms": "An ideal gas at 1 bar, of rigid rotors with PBE0-D3(BJ)'s unscaled harmonic vibrations. The entropy of modes under about 100 cm⁻¹ is damped by Grimme's formula. Only one conformer counts, so entropies and free energies of floppy molecules are rough. All the methods share these terms, and the spin–orbit shift.", "charges_and_bond_orders": "Intrinsic charges and spin populations come from the DFT code's own form of intrinsic atomic orbitals, and bond orders are Wiberg–Mayer indices in similar orbitals.", "spin_orbit_coupling": "Its shift is that of self-consistent two-component PBE0, in a triple-zeta basis with spin–orbit core potentials on heavy atoms. A light degenerate radical has its first-order lowering instead, and a free F, Cl or Br atom has its hydride's shift plus that lowering (an atom's from the DFT code's built-in PBE atom)."}, "check_against_measurements": "This reaction counts as unchecked, as the check had too few cases like it. On 25 measured binding enthalpies of neutral ligands (mostly CO on transition metals, and amines and ethers on group 13), ωB97M-V is off by a mean of 13 kJ/mol (12%), and misses the marks that were set beforehand.", "check_of_the_search": "Of 139 random reactions that were searched again, with 2.5 times the effort and other random starts, 0 of 263 species and 2 of 32 saddles came out over 4 kJ/mol lower. The largest fall in a barrier was 41 kJ/mol (13%). The reaction enthalpies moved by a mean of 0.1 kJ/mol (0.04%). That leaves out 1 whose repeat hadn't ended.", "products_less_reactants": {"enthalpy_at_298_K_kJ_per_mol": {"ωB97M-V": 84.3, "PBE0-D3(BJ)": 77.6, "r²SCAN-D4": 78.8, "ωB97M(2)": 86.2}, "agreement": "The 4 values agree on its sign. They span 9 kJ/mol, or 10% of ωB97M-V's.", "its_parts_kJ_per_mol": {"ωB97M-V electronic energy": 90.9, "spin–orbit shift": 0.0, "PBE0-D3(BJ) zero-point energy": -4.5, "heating to 298 K": -2.0}, "PBE0-D3(BJ)_entropy_at_298_K_J_per_mol_K": 162, "ωB97M-V_Gibbs_energy_at_1_bar_kJ_per_mol": {"298 K": 36, "500 K": 1, "700 K": -34}, "D3(BJ)_dispersion's_part_of_PBE0's_value_kJ_per_mol": 26.8}, "the_broken_bond_in_PBE0-D3(BJ)": {"ligand": "py", "distances_Å": {"La–N": 2.735}, "bond_order": 0.31, "relaxed_force_constant_N_per_m": 52, "ligand's_intrinsic_charge_e": 0.17, "ligand's_Bader_charge_e": 0.04, "electronic_energy_to_part_the_unrelaxed_fragments_kJ_per_mol": 93, "their_relaxation_afterwards_kJ_per_mol": {"the rest": -8, "the ligand": 0}}, "ceilings_on_the_rate": {"method": "A rough ceiling, as no path was searched: the equilibrium constant, times the rate at which the two products would rejoin if every collision of hard spheres 5 Å across did so, and at most kT/h. A barrier to rejoining, a change of spin or the need to line up makes the real rate lower, perhaps by powers of ten. It's the forward rate alone, in the high-pressure limit, so a small molecule at a reactor's pressure can be far slower, and a surface far faster. The rates aren't checked against measurements, and an error of 10 kJ/mol changes one 8-fold at 300 °C. The methods share their entropies, whose error can be tenfold too, and isn't in the spread.", "200 °C": {"log10_of_the_rate_per_s": {"ωB97M-V": 9.1, "PBE0-D3(BJ)": 9.8, "r²SCAN-D4": 9.7, "ωB97M(2)": 8.9}, "spread_across_methods_in_powers_of_ten": 0.9, "in_ωB97M-V": {"set_by": "the products' parting", "ΔH_kJ_per_mol": 82, "log10_of_the_prefactor_of_exp(−ΔH/RT)_per_s": 18.1}}, "300 °C": {"log10_of_the_rate_per_s": {"ωB97M-V": 10.7, "PBE0-D3(BJ)": 11.3, "r²SCAN-D4": 11.2, "ωB97M(2)": 10.5}, "spread_across_methods_in_powers_of_ten": 0.8, "in_ωB97M-V": {"set_by": "the products' parting", "ΔH_kJ_per_mol": 80, "log10_of_the_prefactor_of_exp(−ΔH/RT)_per_s": 18.0}}, "400 °C": {"log10_of_the_rate_per_s": {"ωB97M-V": 11.9, "PBE0-D3(BJ)": 12.4, "r²SCAN-D4": 12.3, "ωB97M(2)": 11.7}, "spread_across_methods_in_powers_of_ten": 0.7, "in_ωB97M-V": {"set_by": "the products' parting", "ΔH_kJ_per_mol": 78, "log10_of_the_prefactor_of_exp(−ΔH/RT)_per_s": 17.9}}}, "species": [{"species": "LaCp3(py)", "name": "tris(cyclopentadienyl)(pyridine)lanthanum", "formula": "C20H20LaN", "spin": "singlet", "starts_relaxed": {"by the learned potential": 48, "by DFT, until clearly higher": 1}, "in_PBE0-D3(BJ)": {"bonds_to_the_centre": [{"ligand": "Cp", "count": 2, "binds": "by 5 of its 5 possible donor atoms", "distances_Å": {"La–C": [2.819, 2.823, 2.845, 2.855, 2.866]}, "sum_of_those_bonds'_orders": 1.0, "ligand's_intrinsic_charge_e": -0.42}, {"ligand": "Cp", "count": 1, "binds": "by 5 of its 5 possible donor atoms", "distances_Å": {"La–C": [2.83, 2.843, 2.844, 2.851, 2.854]}, "sum_of_those_bonds'_orders": 1.0, "ligand's_intrinsic_charge_e": -0.42}, {"ligand": "py", "count": 1, "distances_Å": {"La–N": 2.735}, "bond_order": 0.31, "relaxed_force_constant_N_per_m": 52, "ligand's_intrinsic_charge_e": 0.17}], "angles_degrees": {"Cp–La–Cp": [117, 118, 119], "Cp–La–N": [95, 98, 101]}, "centre's_charge_e": {"intrinsic": 1.08, "Bader": 1.9}, "dipole_moment_D": 6.03, "highest_filled_level_eV": -5.55, "orbital_gap_eV": 3.67, "zero_point_energy_kJ_per_mol": 896.2, "entropy_at_298_K_J_per_mol_K": 620, "strongest_harmonic_infrared_bands_[cm⁻¹,km/mol]": [[721, 54], [769, 183], [775, 282], [785, 253], [1040, 98]], "atoms_Å": "La 0.000 0.000 0.000; C -1.229 -2.147 1.361; C -1.532 -1.011 2.139; C -0.346 -0.582 2.764; C 0.688 -1.453 2.373; C 0.145 -2.421 1.507; H -1.933 -2.722 0.778; H -2.507 -0.558 2.247; H -0.246 0.261 3.431; H 1.715 -1.399 2.706; H 0.677 -3.242 1.049; C -0.014 2.698 0.922; C 0.103 2.800 -0.485; C -1.116 2.394 -1.049; C -1.981 2.022 -0.001; C -1.303 2.229 1.216; H 0.738 2.963 1.653; H 0.963 3.156 -1.036; H -1.350 2.367 -2.102; H -3.000 1.677 -0.110; H -1.703 2.052 2.203; C 1.419 -0.787 -2.365; C 0.878 -1.984 -1.853; C -0.520 -1.926 -2.001; C -0.843 -0.690 -2.596; C 0.358 0.010 -2.826; H 2.468 -0.533 -2.417; H 1.436 -2.817 -1.450; H -1.220 -2.699 -1.723; H -1.836 -0.350 -2.853; H 0.450 0.986 -3.278; C 3.429 -0.730 0.451; C 4.803 -0.701 0.599; C 5.434 0.527 0.713; C 4.662 1.675 0.674; C 3.291 1.549 0.523; N 2.678 0.372 0.414; H 2.902 -1.671 0.355; H 5.363 -1.627 0.622; H 6.509 0.588 0.831; H 5.106 2.657 0.758; H 2.656 2.424 0.485"}}, {"species": "LaCp3", "name": "tris(cyclopentadienyl)lanthanum", "formula": "C15H15La", "spin": "singlet", "starts_relaxed": {"by the learned potential": 32, "by DFT, until clearly higher": 1}, "in_PBE0-D3(BJ)": {"bonds_to_the_centre": [{"ligand": "Cp", "count": 3, "binds": "by 5 of its 5 possible donor atoms", "distances_Å": {"La–C": [2.808, 2.81, 2.814, 2.815, 2.832]}, "sum_of_those_bonds'_orders": 1.06, "ligand's_intrinsic_charge_e": -0.38}], "angles_degrees": {"Cp–La–Cp": [120]}, "centre's_charge_e": {"intrinsic": 1.15, "Bader": 1.88}, "dipole_moment_D": 0.01, "highest_filled_level_eV": -5.94, "orbital_gap_eV": 4.54, "zero_point_energy_kJ_per_mol": 657.5, "entropy_at_298_K_J_per_mol_K": 501, "strongest_harmonic_infrared_bands_[cm⁻¹,km/mol]": [[230, 32], [263, 60], [783, 587], [793, 90], [1039, 93]], "atoms_Å": "La 0.000 0.000 0.000; C -1.678 0.941 -2.046; C -0.981 -0.130 -2.630; C 0.368 0.259 -2.779; C 0.499 1.575 -2.300; C -0.761 1.994 -1.834; H -2.733 0.961 -1.811; H -1.404 -1.080 -2.923; H 1.156 -0.336 -3.221; H 1.406 2.159 -2.287; H -0.994 2.967 -1.423; C 2.585 -0.332 1.067; C 2.692 0.777 0.198; C 1.975 1.843 0.767; C 1.424 1.395 1.987; C 1.813 0.057 2.177; H 3.047 -1.299 0.923; H 3.238 0.803 -0.733; H 1.873 2.835 0.350; H 0.839 1.990 2.676; H 1.560 -0.564 3.022; C -1.232 -2.513 0.309; C -2.313 -1.632 0.126; C -2.390 -0.798 1.256; C -1.367 -1.179 2.152; C -0.651 -2.237 1.567; H -0.924 -3.291 -0.376; H -2.965 -1.597 -0.734; H -3.130 -0.027 1.427; H -1.177 -0.741 3.121; H 0.187 -2.757 2.007"}}, {"species": "pyridine", "name": "pyridine", "formula": "C5H5N", "smiles": "c1ccncc1", "spin": "singlet"}], "run_times": ["search over shapes, conformers and spins, with the learned potential OrbMol-v2, 3 runs (11 to 42 atoms): 12 to 1,036 s each on 4 vCPUs (AMD EPYC).", "PBE0-D3(BJ) relaxations and vibrations, in the DFT code (42 atoms): 1,433 s on 32 vCPUs (Intel Xeon).", "single points in four functionals, with PBE0's charges and bond orders, in the DFT code (42 atoms): 351 s on 32 vCPUs (AMD EPYC).", "PBE0-D3(BJ) relaxations and vibrations, in the DFT code (31 atoms): 278 s on 16 vCPUs (AMD EPYC).", "single points in four functionals, with PBE0's charges and bond orders, in the DFT code (31 atoms): 197 s on 16 vCPUs (AMD EPYC).", "PBE0-D3(BJ) relaxations and vibrations, in the DFT code (11 atoms): 23 s on 4 vCPUs (AMD EPYC).", "single points in four functionals, with PBE0's charges and bond orders, in the DFT code (11 atoms): 44 s on 4 vCPUs (AMD EPYC).", "PBE0 single points without and with spin–orbit coupling, in the DFT code, 2 runs (31 to 42 atoms): 15 to 113 s each on 16 vCPUs (AMD EPYC, Intel Xeon).", "PBE0 single points without and with spin–orbit coupling, in the DFT code (11 atoms): 5 s on 4 vCPUs (AMD EPYC).", "PBE0-D3(BJ) single points of the two unrelaxed fragments, in the DFT code (31 atoms): 49 s on 16 vCPUs (AMD EPYC)."]}